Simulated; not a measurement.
{"material": "amorphous Ga₁O₁.₂₉N₀.₁₄ on monolayer WS₂", "family": "amorphous insulators on monolayer channels", "design": {"channel": "WS2", "host": "Ga", "guest": null, "share": 0.3, "nitrogen": 0.1}, "what": "one periodic stack of amorphous Ga₁O₁.₂₉N₀.₁₄ and monolayer WS₂, with two interfaces", "formula": "Ga57W12H8N9O76S24", "method": "A stack is periodic, with one perfect trigonal prismatic sheet of 12 formula units between the two faces of a film of the insulator. The film was melted and quenched alone by the learned potential PET-MAD, with every mass set to 25 u, and four hydrogens on each face, which extra anions balance (two H₂O in an oxide). Restraints kept it within 21 Å, the anions apart, and each hydrogen on an anion near its face. That potential, with D3's dispersion, laid the sheet on the film and set the stack's height. Then r²SCAN+rVV10 relaxed its atoms for up to about eight steps at Γ, and r²SCAN at one other k-point lined up the sheet and the film's middle by the potentials at their atoms. The insulator's edges are medians over 6 cells of the glass alone, which PET-MAD quenched and r²SCAN relaxed. They are from PBE0 with 1/ε∞ of exact exchange, in one snapshot of PET-MAD's zero-point and 300 K vibrations. The sheet is cut from the 2H crystal, as r²SCAN+rVV10 relaxes that. Its edges are the free sheet's in HSE06, each moved as spin–orbit coupling moves r²SCAN's. The code is our DFT code, but for the crystal, the spin–orbit shifts and the glass's ε∞, which are VASP's.", "check_against_measurements": {"summary": "This method failed its check, against 20 barriers for holes by photoemission on MoS₂ and WS₂ of one or more layers. A change of insulator was 1.31 eV off (root mean square), where 0.5 was allowed and predicting no change gives 1.28. The values were 1.0 eV off, and the worst, one each of TiO₂ and ZnO, 2.5 eV. Three changes of channel on silica were 0.95 eV off, against 0.57. Six conduction edges by internal photoemission were from 0.4 eV too low to 1.4 eV too high. These figures are from before hydrogen was tethered to the anions in the melt. The channel's gap, which the barrier for electrons subtracts, is unchecked, as are the density, the permittivity and the bonds.", "properties": {}}, "caveats": ["The barriers rest on the dipoles of the film's faces, which the potential and the assumed amount of hydrogen set, and the standard errors leave that out. The potential feels no long-range field, and nothing keeps a film unpolarised. So a stack's barriers are for the film's middle, between faces whose own can differ by 2 eV. An insulator that is grown on a sheet may meet it quite differently, and its screening of the sheet's gap isn't included.", "A stack has a gap if r²SCAN gives it over 0.3 eV at its one k-point. The others are averaged in, and the mean is unsound if they are the majority.", "By our own rule, a cell is partly crystallised if its cations' strongest Bragg peak is over half a perfect crystal's. Glassy ones have 0.15 to 0.4 of it, and some lie between.", "The hybrid's gaps of these glasses can miss those of real films by about 2 eV either way. Silica's is 9.9 eV against a measured 8.9 (Afanas'ev and Stesmans, 2000).", "The quick quench leaves defects in some films, such as molecules of water, or silicon with under four anions."], "this_stack": {"electron_barrier_ev": -0.384, "hole_barrier_ev": 2.587, "r2scan_gap_at_one_k_point_ev": 0.189}, "mean_of_all_stacks": {"electron_barrier_ev": -0.213, "hole_barrier_ev": 2.412, "percent_with_a_gap": 93.75}, "partly_crystallised": false, "strongest_bragg_peak_of_the_cations": 0.24, "closest_pair_across_without_hydrogen": {"atoms": "S–O", "angstrom": 2.8}, "hydrogens_on_no_anion": 0, "oxygens_with_two_or_more_hydrogens": 0, "quench_ps": 15.0, "structure_from_learned_potential": {"lattice_angstrom": [[10.97, 0.0, 0.0], [-5.485, 9.5, 0.0], [0.0, 0.0, 27.073]], "sites_fractional": [["W", 0.1703, 0.6654, 0.0542], ["S", 0.8371, 0.3299, 0.998], ["S", 0.8366, 0.3332, 0.1117], ["W", 0.3365, 0.9986, 0.0544], ["S", 0.003, 0.665, 0.9966], ["S", 0.0029, 0.6649, 0.1117], ["W", 0.1699, 0.1654, 0.0551], ["S", 0.8365, 0.8323, 0.9968], ["S", 0.8367, 0.8314, 0.1121], ["W", 0.337, 0.4989, 0.0548], ["S", 0.0033, 0.1652, 0.9975], ["S", 0.0033, 0.1655, 0.1133], ["W", 0.5029, 0.8313, 0.0543], ["S", 0.1697, 0.4977, 0.997], ["S", 0.1706, 0.4999, 0.1125], ["W", 0.5031, 0.332, 0.0548], ["S", 0.17, 0.9995, 0.9969], ["S", 0.17, 0.9983, 0.1122], ["W", 0.6695, 0.665, 0.0546], ["S", 0.3363, 0.3318, 0.9971], ["S", 0.3368, 0.3325, 0.1127], ["W", 0.8366, 0.9985, 0.0551], ["S", 0.5031, 0.6648, 0.9966], ["S", 0.5034, 0.6659, 0.1125], ["W", 0.6689, 0.1638, 0.0548], ["S", 0.3365, 0.8319, 0.9962], ["S", 0.3369, 0.8321, 0.1118], ["W", 0.8362, 0.499, 0.0542], ["S", 0.5041, 0.166, 0.997], ["S", 0.503, 0.165, 0.1125], ["W", 0.0036, 0.8322, 0.0544], ["S", 0.6695, 0.4982, 0.9969], ["S", 0.6705, 0.499, 0.1124], ["W", 0.0045, 0.3315, 0.0552], ["S", 0.6705, 0.9988, 0.997], ["S", 0.6689, 0.9978, 0.1125], ["Ga", 0.4944, 0.724, 0.3895], ["Ga", 0.166, 0.2824, 0.6393], ["Ga", 0.3393, 0.7102, 0.5583], ["O", 0.0217, 0.3392, 0.6315], ["N", 0.705, 0.4721, 0.4537], ["O", 0.2923, 0.6247, 0.4027], ["O", 0.1577, 0.2778, 0.5654], ["O", 0.2035, 0.944, 0.591], ["O", 0.5211, 0.0209, 0.3139], ["O", 0.5905, 0.1571, 0.4879], ["Ga", 0.0056, 0.3569, 0.3373], ["Ga", 0.3522, 0.6412, 0.6789], ["N", 0.8307, 0.2091, 0.3145], ["O", 0.0575, 0.3527, 0.8822], ["O", 0.0293, 0.6678, 0.3957], ["O", 0.4708, 0.4174, 0.5265], ["Ga", 0.6284, 0.2898, 0.4322], ["O", 0.1639, 0.5549, 0.6956], ["N", 0.2702, 0.1033, 0.2978], ["N", 0.2879, 0.848, 0.7812], ["Ga", 0.1885, 0.6766, 0.8127], ["O", 0.5233, 0.3292, 0.707], ["O", 0.6885, 0.9639, 0.5006], ["Ga", 0.9038, 0.1089, 0.2769], ["Ga", 0.897, 0.7951, 0.513], ["O", 0.1519, 0.5524, 0.5613], ["O", 0.7763, 0.2288, 0.8408], ["O", 0.2464, 0.8222, 0.3249], ["O", 0.5142, 0.0115, 0.6463], ["N", 0.2323, 0.8702, 0.2183], ["Ga", 0.2559, 0.9443, 0.5229], ["O", 0.0819, 0.2177, 0.2438], ["Ga", 0.5394, 0.1588, 0.6974], ["O", 0.5819, 0.2851, 0.2873], ["O", 0.9183, 0.3455, 0.7473], ["O", 0.8003, 0.0583, 0.6848], ["Ga", 0.4582, 0.3956, 0.6575], ["Ga", 0.7842, 0.1722, 0.7759], ["O", 0.1933, 0.397, 0.3341], ["Ga", 0.0425, 0.9534, 0.6099], ["Ga", 0.7774, 0.7921, 0.3087], ["O", 0.8718, 0.0649, 0.7787], ["Ga", 0.5245, 0.633, 0.828], ["O", 0.3473, 0.4793, 0.656], ["O", 0.9364, 0.5543, 0.6307], ["N", 0.5836, 0.9183, 0.411], ["N", 0.8481, 0.6121, 0.7336], ["O", 0.1269, 0.2668, 0.7156], ["Ga", 0.6185, 0.9261, 0.6631], ["O", 0.4629, 0.7209, 0.3242], ["O", 0.034, 0.5334, 0.32], ["Ga", 0.7411, 0.9071, 0.4401], ["Ga", 0.1031, 0.3842, 0.5288], ["O", 0.5032, 0.5817, 0.4287], ["Ga", 0.2212, 0.2645, 0.2976], ["O", 0.4053, 0.5076, 0.871], ["O", 0.8151, 0.4896, 0.2662], ["O", 0.0433, 0.9413, 0.7416], ["Ga", 0.427, 0.5392, 0.4922], ["O", 0.553, 0.5742, 0.7684], ["Ga", 0.6038, 0.4649, 0.2929], ["Ga", 0.1135, 0.4118, 0.7432], ["O", 0.472, 0.6769, 0.5359], ["Ga", 0.2267, 0.4234, 0.4075], ["Ga", 0.8743, 0.7773, 0.7653], ["Ga", 0.2982, 0.12, 0.431], ["O", 0.2357, 0.4379, 0.4791], ["Ga", 0.7608, 0.9624, 0.5604], ["O", 0.4096, 0.421, 0.2814], ["O", 0.0349, 0.115, 0.3263], ["O", 0.7619, 0.6467, 0.5498], ["O", 0.738, 0.2228, 0.4048], ["O", 0.3336, 0.2503, 0.6185], ["N", 0.1286, 0.9756, 0.3961], ["Ga", 0.8899, 0.2413, 0.4402], ["O", 0.7651, 0.1237, 0.5852], ["Ga", 0.9264, 0.4005, 0.8728], ["Ga", 0.4597, 0.6154, 0.2685], ["O", 0.3928, 0.719, 0.2367], ["O", 0.7072, 0.7659, 0.3735], ["Ga", 0.2323, 0.4785, 0.8655], ["Ga", 0.8738, 0.4811, 0.7718], ["O", 0.8976, 0.7922, 0.6403], ["Ga", 0.0957, 0.5359, 0.6287], ["O", 0.914, 0.2953, 0.5054], ["Ga", 0.504, 0.9609, 0.4708], ["Ga", 0.6245, 0.4647, 0.7556], ["Ga", 0.4466, 0.1403, 0.325], ["O", 0.2309, 0.251, 0.4121], ["O", 0.2857, 0.1237, 0.5036], ["O", 0.6469, 0.6408, 0.2694], ["N", 0.1192, 0.7953, 0.217], ["O", 0.7697, 0.9299, 0.2762], ["O", 0.661, 0.8317, 0.6119], ["Ga", 0.0554, 0.0985, 0.392], ["Ga", 0.8399, 0.2122, 0.6468], ["O", 0.0479, 0.0864, 0.6502], ["Ga", 0.4053, 0.8318, 0.2891], ["Ga", 0.7455, 0.4269, 0.6253], ["O", 0.8201, 0.4519, 0.9067], ["Ga", 0.1133, 0.825, 0.4333], ["O", 0.691, 0.3737, 0.7918], ["O", 0.2221, 0.5251, 0.7943], ["O", 0.3897, 0.8854, 0.5318], ["O", 0.72, 0.5253, 0.3519], ["Ga", 0.137, 0.9234, 0.328], ["Ga", 0.6607, 0.4693, 0.5189], ["O", 0.6, 0.0785, 0.7492], ["Ga", 0.3113, 0.9152, 0.6424], ["O", 0.9041, 0.0811, 0.4277], ["O", 0.3426, 0.0506, 0.6954], ["Ga", 0.7318, 0.2179, 0.5348], ["O", 0.4651, 0.1936, 0.3927], ["O", 0.2588, 0.6669, 0.875], ["O", 0.5656, 0.8271, 0.8084], ["O", 0.9239, 0.9429, 0.555], ["Ga", 0.7226, 0.7013, 0.6099], ["O", 0.9521, 0.7842, 0.3101], ["O", 0.31, 0.7333, 0.6255], ["Ga", 0.9861, 0.0756, 0.7193], ["O", 0.1455, 0.8018, 0.6812], ["Ga", 0.6728, 0.0689, 0.3586], ["Ga", 0.6921, 0.6083, 0.4131], ["Ga", 0.7589, 0.8802, 0.8051], ["O", 0.3141, 0.9405, 0.4507], ["O", 0.7796, 0.2024, 0.2176], ["O", 0.7036, 0.359, 0.5617], ["Ga", 0.7487, 0.2864, 0.269], ["O", 0.0346, 0.3764, 0.406], ["O", 0.7219, 0.2821, 0.6656], ["O", 0.4982, 0.7928, 0.7087], ["Ga", 0.4707, 0.8868, 0.7674], ["O", 0.7032, 0.7459, 0.8623], ["Ga", 0.2072, 0.9211, 0.7379], ["O", 0.801, 0.781, 0.4574], ["O", 0.9967, 0.559, 0.8235], ["Ga", 0.3132, 0.2591, 0.5502], ["O", 0.0682, 0.8095, 0.5004], ["Ga", 0.9573, 0.6891, 0.677], ["Ga", 0.9081, 0.6014, 0.3319], ["O", 0.6414, 0.5196, 0.6349], ["Ga", 0.1767, 0.6578, 0.3635], ["H", 0.8717, 0.54, 0.2378], ["H", 0.091, 0.2454, 0.2094], ["H", 0.7681, 0.2251, 0.1838], ["H", 0.2833, 0.0922, 0.2608], ["H", 0.6841, 0.769, 0.895], ["H", 0.8312, 0.5375, 0.8926], ["H", 0.7033, 0.2553, 0.8384], ["H", 0.2504, 0.7059, 0.906]]}, "structure_after_r2scan": {"lattice_angstrom": [[10.97, 0.0, 0.0], [-5.485, 9.5, 0.0], [0.0, 0.0, 27.073]], "sites_fractional": [["W", 0.1993, 0.6754, 0.0523], ["S", 0.8667, 0.3405, 0.9948], ["S", 0.8671, 0.3439, 0.1097], ["W", 0.3657, 0.0087, 0.0524], ["S", 0.0324, 0.6751, 0.9938], ["S", 0.0309, 0.6739, 0.1091], ["W", 0.1991, 0.1754, 0.0526], ["S", 0.8648, 0.8419, 0.9947], ["S", 0.8666, 0.8423, 0.1106], ["W", 0.3665, 0.5092, 0.0529], ["S", 0.0325, 0.1751, 0.9945], ["S", 0.0326, 0.1756, 0.1107], ["W", 0.5325, 0.8419, 0.0528], ["S", 0.2003, 0.5086, 0.9947], ["S", 0.1994, 0.5092, 0.1106], ["W", 0.5324, 0.3424, 0.0527], ["S", 0.1995, 0.0092, 0.9944], ["S", 0.1988, 0.0082, 0.1104], ["W", 0.6987, 0.6754, 0.053], ["S", 0.3658, 0.3423, 0.9947], ["S", 0.3656, 0.342, 0.1108], ["W", 0.8658, 0.0089, 0.0528], ["S", 0.5329, 0.6757, 0.9948], ["S", 0.5324, 0.6757, 0.1111], ["W", 0.6994, 0.175, 0.0525], ["S", 0.3663, 0.8423, 0.9945], ["S", 0.3653, 0.8419, 0.1105], ["W", 0.8649, 0.5082, 0.0515], ["S", 0.5329, 0.1759, 0.9946], ["S", 0.5324, 0.1753, 0.1104], ["W", 0.0325, 0.8421, 0.0521], ["S", 0.6975, 0.5095, 0.9948], ["S", 0.6997, 0.5085, 0.1106], ["W", 0.0333, 0.342, 0.0525], ["S", 0.6991, 0.0083, 0.9946], ["S", 0.699, 0.0083, 0.1107], ["Ga", 0.4956, 0.724, 0.3893], ["Ga", 0.1614, 0.2799, 0.6391], ["Ga", 0.3346, 0.7098, 0.5585], ["O", 0.0212, 0.3397, 0.6355], ["N", 0.6963, 0.4711, 0.4535], ["O", 0.2908, 0.6255, 0.4012], ["O", 0.1533, 0.2783, 0.5655], ["O", 0.194, 0.9365, 0.5924], ["O", 0.5208, 0.0188, 0.3147], ["O", 0.5812, 0.1526, 0.4855], ["Ga", 0.0075, 0.3599, 0.3343], ["Ga", 0.3507, 0.6372, 0.6796], ["N", 0.8342, 0.2103, 0.3105], ["O", 0.0494, 0.3609, 0.8888], ["O", 0.0235, 0.6642, 0.3959], ["O", 0.4665, 0.4179, 0.5271], ["Ga", 0.6239, 0.2889, 0.431], ["O", 0.1625, 0.5568, 0.6984], ["N", 0.2676, 0.1007, 0.2973], ["N", 0.2776, 0.8467, 0.7828], ["Ga", 0.1777, 0.6755, 0.8135], ["O", 0.5105, 0.3217, 0.7099], ["O", 0.7019, 0.9916, 0.5068], ["Ga", 0.9062, 0.1041, 0.2773], ["Ga", 0.8867, 0.7922, 0.514], ["O", 0.1489, 0.5497, 0.5618], ["O", 0.7683, 0.2288, 0.8416], ["O", 0.2442, 0.8238, 0.3244], ["O", 0.5069, 0.0083, 0.6476], ["N", 0.1847, 0.8345, 0.216], ["Ga", 0.2434, 0.9407, 0.5241], ["O", 0.0842, 0.2144, 0.2428], ["Ga", 0.5312, 0.1544, 0.6982], ["O", 0.5767, 0.2809, 0.2869], ["O", 0.9112, 0.345, 0.7497], ["O", 0.7965, 0.0599, 0.6892], ["Ga", 0.452, 0.3879, 0.6576], ["Ga", 0.7762, 0.1694, 0.7764], ["O", 0.1935, 0.3954, 0.3327], ["Ga", 0.0352, 0.9482, 0.6124], ["Ga", 0.7741, 0.7884, 0.3069], ["O", 0.8618, 0.0618, 0.7835], ["Ga", 0.5131, 0.6314, 0.8303], ["O", 0.3392, 0.4707, 0.6569], ["O", 0.9314, 0.5482, 0.631], ["N", 0.5778, 0.9134, 0.4148], ["N", 0.8367, 0.6101, 0.7346], ["O", 0.1205, 0.2641, 0.7204], ["Ga", 0.6142, 0.9256, 0.6648], ["O", 0.4639, 0.7218, 0.3236], ["O", 0.0331, 0.5362, 0.3193], ["Ga", 0.7353, 0.9186, 0.4481], ["Ga", 0.0983, 0.3835, 0.5278], ["O", 0.4932, 0.5733, 0.4271], ["Ga", 0.2222, 0.263, 0.2972], ["O", 0.396, 0.5132, 0.8756], ["O", 0.8101, 0.4866, 0.2657], ["O", 0.0338, 0.9402, 0.745], ["Ga", 0.424, 0.5394, 0.4918], ["O", 0.5416, 0.5687, 0.7722], ["Ga", 0.6001, 0.4613, 0.2921], ["Ga", 0.108, 0.4115, 0.7446], ["O", 0.4702, 0.6836, 0.5331], ["Ga", 0.2262, 0.425, 0.4065], ["Ga", 0.861, 0.7768, 0.7626], ["Ga", 0.2913, 0.1204, 0.4309], ["O", 0.2321, 0.439, 0.4785], ["Ga", 0.7665, 0.9688, 0.5656], ["O", 0.407, 0.4188, 0.2795], ["O", 0.0338, 0.1113, 0.3261], ["O", 0.7563, 0.6416, 0.5511], ["O", 0.7353, 0.2254, 0.4018], ["O", 0.329, 0.2435, 0.6179], ["N", 0.1221, 0.9738, 0.3959], ["Ga", 0.8883, 0.2486, 0.4382], ["O", 0.7684, 0.1299, 0.589], ["Ga", 0.9149, 0.4002, 0.8731], ["Ga", 0.4578, 0.6138, 0.2682], ["O", 0.3911, 0.7186, 0.2363], ["O", 0.6993, 0.7566, 0.371], ["Ga", 0.2221, 0.482, 0.868], ["Ga", 0.8651, 0.4805, 0.7725], ["O", 0.8867, 0.7872, 0.6425], ["Ga", 0.0952, 0.536, 0.6297], ["O", 0.9107, 0.2981, 0.504], ["Ga", 0.4817, 0.9561, 0.4681], ["Ga", 0.6126, 0.4595, 0.7564], ["Ga", 0.4436, 0.1367, 0.3254], ["O", 0.2226, 0.2484, 0.4119], ["O", 0.2783, 0.1209, 0.5038], ["O", 0.6437, 0.6368, 0.2677], ["N", 0.0865, 0.7336, 0.2188], ["O", 0.7776, 0.9254, 0.27], ["O", 0.6583, 0.8321, 0.6141], ["Ga", 0.0466, 0.0947, 0.3923], ["Ga", 0.8376, 0.2152, 0.6505], ["O", 0.0444, 0.0851, 0.6522], ["Ga", 0.4043, 0.8315, 0.2893], ["Ga", 0.7401, 0.4182, 0.6229], ["O", 0.8082, 0.4473, 0.9096], ["Ga", 0.1027, 0.8218, 0.4332], ["O", 0.6853, 0.3796, 0.7961], ["O", 0.2113, 0.5224, 0.798], ["O", 0.3774, 0.8822, 0.5311], ["O", 0.7127, 0.5172, 0.3518], ["Ga", 0.132, 0.9224, 0.3279], ["Ga", 0.6561, 0.4639, 0.5194], ["O", 0.5907, 0.0778, 0.752], ["Ga", 0.3029, 0.9107, 0.6435], ["O", 0.8977, 0.0839, 0.4275], ["O", 0.334, 0.0455, 0.6966], ["Ga", 0.7245, 0.2003, 0.5324], ["O", 0.4579, 0.193, 0.3925], ["O", 0.2492, 0.6714, 0.8768], ["O", 0.5537, 0.8223, 0.8105], ["O", 0.9225, 0.9414, 0.5571], ["Ga", 0.7105, 0.6928, 0.6113], ["O", 0.9473, 0.7795, 0.3109], ["O", 0.3023, 0.7285, 0.6266], ["Ga", 0.9803, 0.0763, 0.7206], ["O", 0.1341, 0.7987, 0.6829], ["Ga", 0.6752, 0.0655, 0.3584], ["Ga", 0.6836, 0.6054, 0.4122], ["Ga", 0.7452, 0.8769, 0.8051], ["O", 0.3021, 0.9371, 0.4497], ["O", 0.7515, 0.2036, 0.2115], ["O", 0.6988, 0.3489, 0.5597], ["Ga", 0.7428, 0.2827, 0.2684], ["O", 0.0336, 0.3782, 0.4032], ["O", 0.7151, 0.2812, 0.6679], ["O", 0.4916, 0.7932, 0.7108], ["Ga", 0.4606, 0.8845, 0.7683], ["O", 0.7004, 0.7466, 0.8618], ["Ga", 0.1973, 0.919, 0.7388], ["O", 0.7858, 0.7832, 0.4598], ["O", 0.9858, 0.5578, 0.8254], ["Ga", 0.3083, 0.2579, 0.5502], ["O", 0.0578, 0.8081, 0.5001], ["Ga", 0.9466, 0.6802, 0.6769], ["Ga", 0.9019, 0.5967, 0.3329], ["O", 0.6361, 0.5101, 0.6356], ["Ga", 0.1739, 0.6596, 0.3633], ["H", 0.8716, 0.5398, 0.2387], ["H", 0.0964, 0.2653, 0.2124], ["H", 0.7008, 0.2106, 0.1837], ["H", 0.2805, 0.0882, 0.2604], ["H", 0.69, 0.7719, 0.8951], ["H", 0.7733, 0.4949, 0.889], ["H", 0.6949, 0.255, 0.8381], ["H", 0.2312, 0.7082, 0.9065]]}, "definitions": "The barrier for holes is the channel's valence edge less the insulator's, and that for electrons is the insulator's conduction edge less the channel's. By our own rule, the glass's valence edge passes over one filled level for every 20 anions, which in oxides usually puts it 0.2 to 0.7 eV under the highest, and with nitrogen can put it further. Its conduction edge passes over up to as many empty levels that are spread over fewer than ten atoms.", "run_times": ["r²SCAN and HSE06 on the channel in our DFT code, 2 runs (3 to 12 atoms): 22 to 28 s each on 16 vCPUs (AMD EPYC, Intel Xeon).", "melt, quench and vibrations of the glass with PET-MAD, 6 runs (124 atoms): 2,705 to 3,780 s each on 4 vCPUs (AMD EPYC).", "r²SCAN relaxation of the glass in our DFT code, 6 runs (124 atoms): 162 to 2,187 s each on 16 vCPUs (AMD EPYC, Intel Xeon).", "levels of the glass in our DFT code, once with HSE06 and twice with dielectric-dependent PBE0, 6 runs (124 atoms): 413 to 1,172 s each on 16 vCPUs (AMD EPYC, Intel Xeon).", "melt and quench of the film with PET-MAD, 16 runs (150 atoms): 1,989 to 5,674 s each on 4 vCPUs (AMD EPYC).", "relaxation of the sheet on the film with PET-MAD and D3, 16 runs (186 atoms): 515 to 1,269 s each on 4 vCPUs (AMD EPYC).", "r²SCAN+rVV10 relaxation of the stack in our DFT code, 16 runs (186 atoms): 65 to 136 s each on 16 vCPUs (AMD EPYC, Intel Xeon)."]}